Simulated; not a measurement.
{"formula": "AgMgP2O7", "space_group": "C2", "property": "infrared spectrum", "method": {"name": "r²SCAN, from the harmonic vibrations at Γ and the Born charges, with those charges from Berry phases, and with the electronic permittivity in HSE06", "program": "dft", "known_error": "In our tests of r²SCAN on 200 measured infrared and Raman lines of 41 crystals, half of the frequencies were within 1.6% and nine in ten within 7%, soft ones worst, but no intensity was compared with a measurement; none of those tests was on a magnet."}, "notes": ["In our tests HSE06's electronic permittivity was 5% below the measured one in MnO, and 7 to 25% below PBEsol+U's in four oxides.", "By symmetry, the optical modes are 14A + 16B, seen in both Raman and infrared spectra.", "Only a few kinds of bond are examined in naming a mode's motion, so it may also stretch others.", "The lines are at their harmonic, transverse frequencies. Stability away from Γ wasn't calculated. Intensities are areas, averaged over directions and for a mole of the formula as it's written. A relative one has the largest as 100. Brackets give the direction of the field that is absorbed. Only the main shares of the kinetic energy are given.", "The remaining notes are on the crystal's structure and ground state.", "r²SCAN can choose the wrong magnetic order, or give one to a crystal that really has none."], "caution": "The crystal's structure or ground state is in some doubt; see the notes after the results.", "structure": {"cell": {"a": 6.718, "b": 8.455, "c": 4.556, "beta": 104.14}, "sites": [["Ag", "2a", 0, 0, 0], ["Mg", "2a", 0, 0.6193, 0], ["P", "4c", 0.2033, 0.2958, 0.4123], ["O", "2b", 0, 0.2341, 0.5], ["O", "4c", 0.1323, 0.8003, 0.2883], ["O", "4c", 0.1698, 0.4532, 0.2589], ["O", "4c", 0.2457, 0.1609, 0.2095]], "relaxed_in": "r²SCAN", "starting_structure": "a guess, made by putting other elements into another crystal's structure, and relaxing or resizing it with learned potentials"}, "values": {"infrared_active_lines": 30, "strongest_line_cm-1": 1003, "its_intensity_km_per_mol": 3098, "total_intensity_km_per_mol": 10013, "highest_polar_longitudinal_frequency_cm-1": 1246, "lines": [{"frequency_cm-1": 70, "symmetry": "B (⊥ b)", "relative_intensity": 2, "raman_active": true, "kinetic_energy": "Ag 64%, O 22%"}, {"frequency_cm-1": 136, "symmetry": "B (⊥ b)", "relative_intensity": 0, "raman_active": true, "kinetic_energy": "O 66%, Ag 15%"}, {"frequency_cm-1": 142, "symmetry": "A (∥ b)", "relative_intensity": 0, "raman_active": true, "kinetic_energy": "O 92%", "motion": "bends P₂O₇ groups"}, {"frequency_cm-1": 154, "symmetry": "B (⊥ b)", "relative_intensity": 2, "raman_active": true, "kinetic_energy": "O 57%, Ag 33%"}, {"frequency_cm-1": 155, "symmetry": "A (∥ b)", "relative_intensity": 1, "raman_active": true, "kinetic_energy": "O 50%, Ag 38%"}, {"frequency_cm-1": 197, "symmetry": "B (⊥ b)", "relative_intensity": 0, "raman_active": true, "kinetic_energy": "O 87%", "motion": "turns P₂O₇ groups"}, {"frequency_cm-1": 224, "symmetry": "B (⊥ b)", "relative_intensity": 10, "raman_active": true, "kinetic_energy": "Mg 84%", "motion": "stretches Mg–O"}, {"frequency_cm-1": 237, "symmetry": "A (∥ b)", "relative_intensity": 2, "raman_active": true, "kinetic_energy": "O 66%, Mg 19%", "motion": "bends P₂O₇ groups"}, {"frequency_cm-1": 273, "symmetry": "A (∥ b)", "relative_intensity": 2, "raman_active": true, "kinetic_energy": "O 66%, Ag 21%"}, {"frequency_cm-1": 306, "symmetry": "B (⊥ b)", "relative_intensity": 11, "raman_active": true, "kinetic_energy": "O 54%, Mg 18%, P 17%"}, {"frequency_cm-1": 341, "symmetry": "B (⊥ b)", "relative_intensity": 2, "raman_active": true, "kinetic_energy": "O 93%", "motion": "bends P₂O₇ groups"}, {"frequency_cm-1": 361, "symmetry": "A (∥ b)", "relative_intensity": 0, "raman_active": true, "kinetic_energy": "O 93%", "motion": "bends P₂O₇ groups"}, {"frequency_cm-1": 383, "symmetry": "B (⊥ b)", "relative_intensity": 4, "raman_active": true, "kinetic_energy": "O 51%, Mg 43%", "motion": "stretches Mg–O"}, {"frequency_cm-1": 402, "symmetry": "A (∥ b)", "relative_intensity": 12, "raman_active": true, "kinetic_energy": "Mg 60%, O 37%", "motion": "stretches Mg–O"}, {"frequency_cm-1": 409, "symmetry": "B (⊥ b)", "relative_intensity": 2, "raman_active": true, "kinetic_energy": "O 78%", "motion": "bends P₂O₇ groups"}, {"frequency_cm-1": 418, "symmetry": "A (∥ b)", "relative_intensity": 2, "raman_active": true, "kinetic_energy": "O 84%", "motion": "bends P₂O₇ groups"}, {"frequency_cm-1": 500, "symmetry": "A (∥ b)", "relative_intensity": 0, "raman_active": true, "kinetic_energy": "O 92%", "motion": "bends P₂O₇ groups"}, {"frequency_cm-1": 505, "symmetry": "B (⊥ b)", "relative_intensity": 15, "raman_active": true, "kinetic_energy": "O 69%, P 28%", "motion": "bends P₂O₇ groups"}, {"frequency_cm-1": 515, "symmetry": "A (∥ b)", "relative_intensity": 2, "raman_active": true, "kinetic_energy": "O 64%, P 30%", "motion": "bends P₂O₇ groups"}, {"frequency_cm-1": 524, "symmetry": "B (⊥ b)", "relative_intensity": 5, "raman_active": true, "kinetic_energy": "O 68%, P 27%", "motion": "bends P₂O₇ groups"}, {"frequency_cm-1": 565, "symmetry": "B (⊥ b)", "relative_intensity": 13, "raman_active": true, "kinetic_energy": "O 71%, P 28%", "motion": "bends P₂O₇ groups"}, {"frequency_cm-1": 574, "symmetry": "A (∥ b)", "relative_intensity": 3, "raman_active": true, "kinetic_energy": "O 76%, P 23%", "motion": "bends P₂O₇ groups"}, {"frequency_cm-1": 711, "symmetry": "A (∥ b)", "relative_intensity": 5, "raman_active": true, "kinetic_energy": "P 57%, O 43%", "motion": "stretches P–O symmetrically"}, {"frequency_cm-1": 918, "symmetry": "B (⊥ b)", "relative_intensity": 28, "raman_active": true, "kinetic_energy": "O 81%, P 19%", "motion": "stretches P–O"}, {"frequency_cm-1": 996, "symmetry": "A (∥ b)", "relative_intensity": 40, "raman_active": true, "kinetic_energy": "O 65%, P 35%", "motion": "stretches P–O antisymmetrically"}, {"frequency_cm-1": 1003, "symmetry": "B (⊥ b)", "relative_intensity": 100, "raman_active": true, "kinetic_energy": "O 60%, P 40%", "motion": "stretches P–O antisymmetrically"}, {"frequency_cm-1": 1036, "symmetry": "B (⊥ b)", "relative_intensity": 8, "raman_active": true, "kinetic_energy": "O 97%", "motion": "stretches P–O antisymmetrically"}, {"frequency_cm-1": 1043, "symmetry": "A (∥ b)", "relative_intensity": 6, "raman_active": true, "kinetic_energy": "O 73%, P 27%", "motion": "stretches P–O"}, {"frequency_cm-1": 1174, "symmetry": "B (⊥ b)", "relative_intensity": 13, "raman_active": true, "kinetic_energy": "O 61%, P 39%", "motion": "stretches P–O antisymmetrically"}, {"frequency_cm-1": 1184, "symmetry": "A (∥ b)", "relative_intensity": 32, "raman_active": true, "kinetic_energy": "O 63%, P 37%", "motion": "stretches P–O antisymmetrically"}]}, "ground_state": {"method": "r²SCAN", "program": "dft", "energy_above_hull_meV_per_atom": 1, "magnetic_order": "antiferromagnetic"}, "notes_on_the_results": {"notes": ["The Born charges, as means over directions and each element's atoms, are 2.48 for Ag, 2.27 for Mg, 4.14 for P and −1.86 for O. A line's dipole needn't follow from the mean Born charges, since their principal values run from 1.69 to 2.92 for Ag, from 3.24 to 5.59 for P and from −3.54 to −0.88 for O.", "The remaining notes are on the crystal's structure and ground state.", "Without a U, the gap in r²SCAN of a compound with moments on an open d shell can be several times too narrow."]}, "run_times": {"this_property": ["r²SCAN finite-difference Γ-point phonons with their ground state (22 atoms, 96 k-points, spin-polarised): 7.3 min on 16 vCPUs (AMD EPYC).", "r²SCAN single point with Berry-phase polarisation, 37 runs (22 atoms, 196 k-points, spin-polarised): 19 to 64 s each on 16 vCPUs, summing to 26 min.", "HSE06 single point (22 atoms, 30 k-points, spin-polarised): 44 s on 16 vCPUs (AMD EPYC).", "HSE06 DFPT permittivity and Born charges with their ground state (22 atoms, 30 k-points, further k-points of its own for the field's response, spin-polarised): 5.2 min on 32 vCPUs (AMD EPYC).", "Together these used 12 vCPU-hours."]}}